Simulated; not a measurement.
{"formula": "C13H5ClO9Ru3", "space_group": "P-1", "property": "Mössbauer parameters", "of": {"nucleus": "99Ru"}, "method": {"name": "r²SCAN+rVV10", "program": "dft", "known_error": "In our tests its isomer shifts missed 11 measured ones by 0.06 mm/s on average, of a range of 1.9."}, "notes": ["The parameters are for atoms at rest. Velocities are for the γ ray of 89.4 keV. The coupling is eQVzz, for the excited level's tabulated quadrupole moment Q of +231 mb (Stone, IAEA, INDC(NDS)-0833, 2021). A site's number counts its element's sites in the structure's order.", "The isomer shift is against Ru metal, from the density at the nucleus by a straight line that is fitted to the measured shifts of 11 sites. Four of those are complex ions, which we calculated in salts of our own choice. We haven't compared this nucleus's calculated couplings with measured ones.", "The remaining notes are on the crystal's structure and ground state.", "In a crystal of molecules, the gap in r²SCAN+rVV10 was typically 35 to 45% narrower than by G₀W₀ in our tests."], "structure": {"cell": {"a": 9.324, "b": 9.37, "c": 9.891, "alpha": 77.64, "beta": 86.82, "gamma": 85.61}, "sites": [["Ru", "2i", 0.1655, 0.1713, 0.1579], ["Ru", "2i", 0.2246, 0.2547, 0.4061], ["Ru", "2i", 0.3031, 0.516, 0.2138], ["H", "2i", 0.4082, 0.9278, 0.3369], ["H", "2i", 0.4135, 0.6222, 0.8503], ["H", "2i", 0.4335, 0.5726, 0.6816], ["H", "2i", 0.445, 0.9629, 0.6609], ["H", "2i", 0.4941, 1.0038, 0.8179], ["C", "2i", 0.0289, 0.327, 0.4143], ["C", "2i", 0.0389, 0.7749, 0.8658], ["C", "2i", 0.1079, 0.5955, 0.2135], ["C", "2i", 0.1288, 0.987, 0.2566], ["C", "2i", 0.1902, 0.0686, 0.5177], ["C", "2i", 0.2045, 0.1044, 0.9898], ["C", "2i", 0.2902, 0.3158, 0.5635], ["C", "2i", 0.3443, 0.591, 0.3656], ["C", "2i", 0.3636, 0.1584, 0.2489], ["C", "2i", 0.3893, 0.6811, 0.0969], ["C", "2i", 0.4108, 0.2853, 0.2758], ["C", "2i", 0.4639, 0.0222, 0.2799], ["C", "2i", 0.4812, 0.6185, 0.7583], ["O", "2i", 0.0081, 0.3559, 0.7933], ["O", "2i", 0.0874, 0.624, 0.581], ["O", "2i", 0.1097, 0.8701, 0.3164], ["O", "2i", 0.1597, 0.7466, 0.8754], ["O", "2i", 0.1724, 0.9552, 0.5856], ["O", "2i", 0.223, 0.0617, 0.8896], ["O", "2i", 0.3248, 0.3411, 0.6648], ["O", "2i", 0.3724, 0.6447, 0.4534], ["O", "2i", 0.441, 0.7851, 0.0401], ["Cl", "2i", 0.2351, 0.4138, 0.0203]], "relaxed_in": "r²SCAN+rVV10", "starting_structure": "a measured one from the Crystallography Open Database"}, "values": {"sites": {"Ru1": {"isomer_shift_mm_per_s": -0.07, "quadrupole_coupling_mm_per_s": 1.36, "Vzz_1e21_V_per_m2": 17.5, "asymmetry": 0.7, "Vzz_axis": "towards a neighbouring C"}, "Ru2": {"isomer_shift_mm_per_s": -0.08, "quadrupole_coupling_mm_per_s": 0.43, "Vzz_1e21_V_per_m2": 5.6, "asymmetry": 0.26, "Vzz_axis": "at 20° to its shortest bond (to C)"}, "Ru3": {"isomer_shift_mm_per_s": -0.13, "quadrupole_coupling_mm_per_s": 0.89, "Vzz_1e21_V_per_m2": 11.5, "asymmetry": 0.44, "Vzz_axis": "towards a neighbouring C"}}, "mean_isomer_shift_mm_per_s": -0.09}, "ground_state": {"method": "r²SCAN+rVV10", "program": "dft", "energy_above_hull_meV_per_atom": 247, "magnetic_order": "none"}, "notes_on_the_results": {"notes": ["By Löwdin's projections, Ru1's d orbitals hold 7.02 electrons, and dxy + dx²−y² − (dxz + dyz)/2 − dz² is +0.19, with z along the axis of Vzz; Ru2's d orbitals hold 7.06 electrons, and dxy + dx²−y² − (dxz + dyz)/2 − dz² is −0.01, with z along the axis of Vzz; Ru3's d orbitals hold 7.02 electrons, and dxy + dx²−y² − (dxz + dyz)/2 − dz² is +0.17, with z along the axis of Vzz. These counts move charge from anions to cations, so they compare only between sites with like neighbours, and to about 0.03 electron. A positive imbalance makes Vzz more positive, but uneven p orbitals, which aren't counted, often outweigh it.", "The remaining notes are on the crystal's structure and ground state.", "Its volume ends 6% smaller than in the measured structure from which it began. The calculation leaves out thermal and zero-point expansion."]}, "run_times": {"this_property": ["r²SCAN+rVV10 single point with electric field gradients (62 atoms, 48 k-points): 26 s on 16 vCPUs (AMD EPYC).", "r²SCAN+rVV10 single point (62 atoms, 48 k-points): 2.4 min on 16 vCPUs (Intel Xeon).", "Together these used 45 vCPU-minutes."]}}